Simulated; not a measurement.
{"series": "Knocking atoms off bare GaP(110), along the normal", "what_changes": "the kicked atoms", "about": "These values are gathered from the members' own records, and the series may have further members that aren't given here. A pair of members is compared in the methods that have both. The methods disagree on it if two put it in opposite orders, each by more than any stated margin, and it's otherwise too close to tell if one is within that margin. Signs are counted likewise. A percentage is null where the mean size is within the margin. Agreement between methods doesn't show that they're right.", "quantities": [{"quantity": "the least kick that takes it off, in eV", "methods_and_checks": ["Molecular dynamics in r²SCAN in VASP, on few k-points, with each threshold found to within 3%. Where surfaces are compared, each has one site, chosen for its few bonds to the host, and beside a foreign atom if any is. It needn't be the easiest site. A group's atoms all get the same velocity, and the threshold for a recoil of just one of them could be quite different. A sample was searched again in other functionals. Three thresholds in r²SCAN were checked against electron-beam damage. A threshold's largest part is the energy to free an atom, which was checked by 24 elements' cohesive energies, without zero-point or spin–orbit terms. In r²SCAN those are a mean of 0.36 eV (6%) off, and the differences between elements 0.51 eV (25%), of which 94% have the right sign. The three thresholds meet the marks that were set beforehand, and those differences miss theirs, of 20%. Neither check has a surface of this sort, so it's unchecked."], "members": [{"member": "Ga from atom 48, with 3 bonds to P", "r²SCAN": 6.88}, {"member": "P from atom 42, with 4 bonds to Ga", "note": "It probably has to squeeze past another atom. After a weaker kick it comes back while moving fast sideways, and might then bounce off. Its own record lists doubts.", "r²SCAN": 11.1}, {"member": "P from atom 54, with 3 bonds to Ga", "note": "After a weaker kick it comes back while moving fast sideways, and might then bounce off.", "r²SCAN": 7.73}]}, {"quantity": "the frozen removal energy, in eV", "methods_and_checks": ["In VASP, on few k-points. The energy to take the kicked atoms far away with every atom frozen, theirs and the slab's, as single points on the r²SCAN structure. The slab and the free atoms are each neutral, and each the lowest that a few starting spins led to. The other methods start from r²SCAN's electronic states, and only rVV10 has long-range dispersion. Nothing relaxes, so it's more than a desorption energy. It can't be measured."], "members": [{"member": "Ga from atom 48, with 3 bonds to P", "r²SCAN": 6.34, "r²SCAN+rVV10": 6.54, "PBEsol": 6.65, "RPBE": 5.53, "HSE06": 6.38}, {"member": "P from atom 42, with 4 bonds to Ga", "note": "Its own record lists doubts.", "r²SCAN": 7.21, "r²SCAN+rVV10": 7.41, "PBEsol": 7.31, "RPBE": 6.21, "HSE06": 7.22}, {"member": "P from atom 54, with 3 bonds to Ga", "r²SCAN": 6.26, "r²SCAN+rVV10": 6.42, "PBEsol": 6.45, "RPBE": 5.57, "HSE06": 6.28}], "agreement": {"margin": 0.1, "all methods": {"on_each_member's_sign": {"agree": 3, "disagree": 0}, "on_each_pair's_order": {"agree": 2, "disagree": 0, "too_close_to_tell": 1}}, "r²SCAN+rVV10 against r²SCAN": {"on_each_member's_sign": {"agree": 3, "disagree": 0}, "on_each_pair's_order": {"agree": 2, "disagree": 0, "too_close_to_tell": 1}, "mean_difference": 0.187, "mean_absolute_difference_as_percent_of_the_mean_size": 2.8, "mean_absolute_difference_in_changes_between_members_as_percent_of_their_mean_size": 4.2}, "PBEsol against r²SCAN": {"on_each_member's_sign": {"agree": 3, "disagree": 0}, "on_each_pair's_order": {"agree": 2, "disagree": 0, "too_close_to_tell": 1}, "mean_difference": 0.2, "mean_absolute_difference_as_percent_of_the_mean_size": 3.0, "mean_absolute_difference_in_changes_between_members_as_percent_of_their_mean_size": 22.1}, "RPBE against r²SCAN": {"on_each_member's_sign": {"agree": 3, "disagree": 0}, "on_each_pair's_order": {"agree": 2, "disagree": 0, "too_close_to_tell": 1}, "mean_difference": -0.833, "mean_absolute_difference_as_percent_of_the_mean_size": 12.6, "mean_absolute_difference_in_changes_between_members_as_percent_of_their_mean_size": 32.6}, "HSE06 against r²SCAN": {"on_each_member's_sign": {"agree": 3, "disagree": 0}, "on_each_pair's_order": {"agree": 2, "disagree": 0, "too_close_to_tell": 1}, "mean_difference": 0.0233, "mean_absolute_difference_as_percent_of_the_mean_size": 0.4, "mean_absolute_difference_in_changes_between_members_as_percent_of_their_mean_size": 3.2}}}]}